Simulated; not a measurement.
{"formula": "AgMn4S8", "space_group": "F-43m", "property": "magnetic ground state among collinear orders", "method": {"name": "r²SCAN", "program": "dft", "known_error": "On metals of V to Ni other than oxides and halides in our tests, it told rightly whether a magnet has a net moment or is an antiferromagnet in 82 of 96, made strong magnets' net moments 14% too large on average, and gave moments to 13 of 22 that have no magnetic order. Its competing phases and elements may have used any of our builds. Put on one zero, their energies agreed within 0.13 meV per atom in nine of ten, but about one magnetic run in fifty ended in another state."}, "notes": ["The moments are spins alone, and a site's is that within a sphere whose radius is about 0.4 of its atom's shortest bond.", "A label such as S1 counts that element's sites, in the structure's order.", "The polarisation is averaged over about 0.1 eV.", "In our tests r²SCAN made most magnetic metals' net moments too large, a few by over half. A weak moment can be several times too large, and even a large one may not be real.", "Without a U, r²SCAN can turn an insulating sulfide or selenide with moments into a metal, as r²SCAN did GaV₄S₈ in our tests, though most such metals had no gap in HSE06 either."], "caution": "Some of these results are doubtful; see the notes after them.", "structure": {"cell": {"a": 9.974}, "sites": [["Ag", "4a", 0, 0, 0], ["Mn", "16e", 0.3788, 0.3788, 0.3788], ["S", "16e", 0.1393, 0.1393, 0.1393], ["S", "16e", 0.6163, 0.6163, 0.6163]], "relaxed_in": "r²SCAN", "starting_structure": "a calculated one from the Alexandria database"}, "values": {"magnetic_order": "ferromagnetic", "kind_of_order_is_decided_in_this_method": true, "net_moment_μB_per_formula_unit": 13.0, "magnetisation_T": 0.61, "site_moments_μB": {"Ag": -0.07, "Mn": 3.32, "S1": -0.12, "S2": -0.13}, "spin_polarisation_at_fermi_level_percent": 98, "whole_band_gap_of_the_insulating_spin_eV": 0.57, "list_of_orders": [{"order": "parallel spins", "energy_meV_per_magnetic_atom": 0}, {"order": "spins opposed in half of the Mn–Mn pairs at 3.42 Å, none at 3.63 Å and half at 6.11 Å", "energy_meV_per_magnetic_atom": 32}, {"order": "spins opposed in 2/3 of the Mn–Mn pairs at 3.42 Å, none at 3.63 Å and 2/3 at 6.11 Å", "energy_meV_per_magnetic_atom": 37}, {"order": "spins opposed in 2/3 of the Mn–Mn pairs at 3.42 Å, 2/3 at 3.63 Å and 2/3 at 6.11 Å", "energy_meV_per_magnetic_atom": 44}]}, "ground_state": {"method": "r²SCAN", "program": "dft", "energy_above_hull_meV_per_atom": 20}, "notes_on_the_results": {"notes": ["By their coarse meshes of k-points, the list's energies can be several meV off.", "This is the lowest state found from six collinear starts. The list's distances and energies, per Mn, are from rougher runs with fewer k-points, on the structure relaxed from parallel spins. With the two compared states relaxed and with the full k-points, the best other state (spins opposed in 2/3 of the pairs at 3.42 Å, none at 3.63 Å and 2/3 at 6.11 Å) lies 25 meV per Mn higher. The list leaves out further states, from +57 up.", "The best other state, which lay at +37 meV per Mn in the rougher runs, has relaxed into a structure that differs from the ground state's by a strain of up to 1.5% and shifts of up to 0.02 Å. A start with parallel spins that is relaxed from there reaches no clearly lower form.", "It is a half-metal, with its gap in the minority spin."]}}